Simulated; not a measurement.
{"formula": "Ag2HgNpO6", "space_group": "P-1", "property": "Mössbauer parameters", "of": {"nucleus": "237Np"}, "method": {"name": "r²SCAN", "program": "dft", "known_error": "In our tests its isomer shifts missed 6 measured ones by 6 mm/s on average, of a range of 92."}, "notes": ["The parameters are for atoms at rest. They are calculated with harder PAW data than usual. Velocities are for the γ ray of 59.54 keV. The coupling is eQVzz, for the ground level's tabulated quadrupole moment Q of +3886 mb (Stone, IAEA, INDC(NDS)-0833, 2021).", "The isomer shift is against NpAl₂, from the density at the nucleus by a straight line that is fitted to the measured shifts of 6 sites. So few sites, of which only one is in a metal, make the known error itself unsure. The one of Np(VI) was missed by 16 mm/s when it was left out of the fit. We haven't compared this nucleus's calculated couplings with measured ones.", "Spin–orbit coupling is left out, which can move the gradients at and beside Hg and Np. In our tests it moved some heavy elements' by next to nothing, and Bi's in Bi₂Se₃ by over half.", "The gradients are those of the magnetic state, whose order, uneven filling of the orbitals or slight distortion can give a site a gradient or an asymmetry that the structure's symmetry forbids.", "The remaining notes are on the crystal's structure and ground state.", "r²SCAN can choose the wrong magnetic order, or give one to a crystal that really has none."], "caution": "The crystal's structure or ground state is in some doubt; see the notes after the results.", "structure": {"cell": {"a": 5.451, "b": 5.774, "c": 6.247, "alpha": 112.01, "beta": 111.75, "gamma": 100.57}, "sites": [["Ag", "2i", 0.2165, 0.8011, 0.5211], ["Hg", "1a", 0, 0, 0], ["Np", "1e", 0.5, 0.5, 0], ["O", "2i", 0.0898, 0.1016, 0.7591], ["O", "2i", 0.298, 0.6649, 0.8208], ["O", "2i", 0.3943, 0.6354, 0.2651]], "relaxed_in": "r²SCAN", "starting_structure": "a calculated one from the Alexandria database"}, "values": {"sites": {"Np": {"isomer_shift_mm_per_s": -73, "quadrupole_coupling_mm_per_s": null}}}, "ground_state": {"method": "r²SCAN", "program": "dft", "energy_above_hull_meV_per_atom": 58, "magnetic_order": "antiferromagnetic"}, "notes_on_the_results": {"notes": ["At Np the calculation gives a quadrupole coupling eQVzz of −100.34 mm/s, from Vzz = −51.3 at 88° to its shortest bond (to O) and η = 0.13, with Vzz in 10²¹ V/m².", "No quadrupole coupling is given as a value, since the f shell may be partly filled, and this calculation can't be relied on for which of its orbitals are filled.", "No hyperfine field is given, since at Np it usually comes mostly from the 5f electrons' orbital moment, which needs spin–orbit coupling.", "The remaining notes are on the crystal's structure and ground state.", "In r²SCAN, a gap as narrow as this crystal's is often half the real one, or less."]}, "run_times": {"this_property": ["r²SCAN single point with electric field gradients (20 atoms, 320 k-points, spin-polarised, 800 eV cutoff): 18 min on 16 vCPUs (Intel Xeon)."]}}